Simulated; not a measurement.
{"material": "amorphous Al₀.₇Ta₀.₃O₁.₈ on 4H-SiC", "family": "amorphous insulators on GaN and silicon carbide", "design": {"channel": "4H-SiC", "host": "Al", "guest": "Ta", "share": 0.3, "nitrogen": 0}, "what": "band alignment of amorphous Al₀.₇Ta₀.₃O₁.₈ on 4H-SiC(0001)", "method": "The line-up is the mean of 10 stacks in r²SCAN, and the insulator's edges are the median of 6 vibrating cells in dielectric-dependent PBE0. All were quenched with the learned potential PET-MAD. The channel's edges are HSE06's, with spin–orbit coupling. The code is our DFT code, but for the channel's lattice and spin–orbit shift and the permittivity, which are VASP's. The interfaces are abrupt, with no interlayer. A stack has a gap if r²SCAN gives it over 0.3 eV at its one k-point. The others are averaged in, and the barriers are unsound if they are the majority. VASP is version 6.6.1, in our patched build r9 for the channel, and our patched build r10 for the permittivity. Stacks and cells of the glass are tested by their structures, with limits of our own, and those that fail are left out of the means. A stack fails if no chain of bonds leads through its insulator, if it holds a molecule of N₂, or if it partly crystallised. A cell of the glass fails for either of the last two reasons, and also counts as partly crystallised if neighbouring cations' bond-order vectors q₆ overlap by over 0.5 on average. One with a bond between two anions is also run in r²SCAN on 2×2×2 k-points, and fails unless it has a gap of at least 0.5 eV there. Any that fail several tests are counted under only one. The method's own check against measurements was made without these tests. In 6 of the 6 cells of the glass that count, the conduction edge passes over a different number of empty levels in the snapshot than at rest, so its shift with the vibrations is partly a change of level. PET-MAD gives forces in two ways, as the gradient of its energy and by a quicker direct prediction, which needn't agree with it. The glass alone was quenched with the gradient. The stacks, and the glasses in the method's own check against measurements, were quenched with the direct forces. On average, the middles of the stacks' films are 93% as dense as the glass. The optical permittivity is from r²SCAN in VASP.", "check_against_measurements": {"summary": "Barriers for holes were compared with 18 photoemission values from three groups, mostly of simple oxides on GaN. A change of insulator within one group's values was 0.63 eV off, against 1.03 eV for predicting no change, but among the metal oxides alone it was hardly better than predicting no change. Barriers for electrons failed the same check (1.6 eV off, no better than no change), and oxynitrides, the interface's own dipole and the other properties are unchecked.", "properties": {"barrier for holes": {"bar": "missed, with an error in a change of 0.63 eV, where 0.5 was allowed and predicting no change gives 1.03", "least_change_taken_as_resolved": "0.65 eV"}}, "failed": {"barrier for electrons": "an error in a change of 1.63 eV, against a bar of 0.50 and 1.60 for predicting no change"}}, "known_limit": "Against 12 measured cases on GaN and SiC, ten of this method's conduction edges were within about 0.8 eV, as often high as low. MgO's was about 3 eV too low, and that of an oxide of Al and Ti 1.5 eV too high. So a change in the barrier for electrons between insulators was no better than predicting none.", "caveats": ["By our own rule, a cell is partly crystallised if its cations' strongest Bragg peak is over half a perfect crystal's. Glassy ones have 0.15 to 0.4 of it, and some lie between.", "The hybrid's gaps of these glasses can miss those of real films by about 2 eV either way. Silica's is 9.9 eV against a measured 8.9 (Afanas'ev and Stesmans, 2000), and MgO's barriers on GaN are 2.3 eV for holes and 0.1 for electrons, against a measured 1.2 and 2.8 (Supardan and colleagues, 2019)."], "against_photoemission": "This very pair wasn't compared. In the check's Al₂O₃ on 4H-SiC, the insulator's conduction edge over the channel's valence edge is 0.82 eV below one group's measured value, and the barrier for holes is 0.71 eV above one group's measured value. This design may miss by another amount.", "percent_of_stacks_with_a_gap": 100.0, "channel_gap_ev": 3.137, "values": {"electron_barrier_ev": 0.789, "hole_barrier_ev": 2.888, "insulator_gap_ev": 6.814, "density_g_cm3": 4.653, "optical_permittivity": 3.093}, "standard_errors_of_sampling": {"electron_barrier_ev": 0.114, "hole_barrier_ev": 0.153, "insulator_gap_ev": 0.127, "density_g_cm3": 0.071, "optical_permittivity": 0.038}, "tests_of_the_structures": {"stacks": {"calculated": 10, "passed": 10}, "cells_of_the_glass": {"calculated": 6, "passed": 6}}, "definitions": "The barrier for holes is the channel's valence edge less the insulator's, and that for electrons is the insulator's conduction edge less the channel's. By our own rule, the glass's valence edge passes over one filled level for every 20 anions, which in oxides usually puts it 0.2 to 0.7 eV under the highest, and with nitrogen can put it further. Its conduction edge passes over up to as many empty levels that are spread over fewer than ten atoms.", "run_times": ["r²SCAN and HSE06 on the channel's crystal in our DFT code (8 atoms): 8 s on 16 vCPUs (Intel Xeon).", "melt and quench of the insulator on the channel with PET-MAD, 10 runs (292 atoms): 1,014 to 2,897 s each on 16 vCPUs (AMD EPYC, Intel Xeon).", "r²SCAN relaxation of the stack in our DFT code, 10 runs (388 atoms): 188 to 402 s each on 16 vCPUs (AMD EPYC, Intel Xeon).", "melt, quench and vibrations of the glass with PET-MAD, on its energy's gradient, 6 runs (112 atoms): 3,404 to 3,529 s each on 4 vCPUs (AMD EPYC).", "r²SCAN relaxation of the glass in our DFT code, 6 runs (112 atoms): 133 to 341 s each on 16 vCPUs (AMD EPYC, Intel Xeon).", "levels of the glass in our DFT code, once with HSE06 and twice with dielectric-dependent PBE0, 6 runs (112 atoms): 190 to 817 s each on 16 vCPUs (AMD EPYC, Intel Xeon)."]}